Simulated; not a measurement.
{"formula": "YGaF6", "space_group": "Fm-3m", "property": "surface energy and band edges", "of": {"face": "(1 0 0)", "termination": "F, with YGaF4 at 1.89 Å beneath it as cut"}, "method": {"name": "r²SCAN on a slab, with HSE06 for the band edges that are marked so", "program": "dft", "known_error": "In our tests on ten faces, ionisation energies were on average 0.4 eV off in HSE06 and 0.8 in r²SCAN, and up to 1.1 and 1.7 too low (MgO), and seven faces' affinities 0.3 and 0.4 eV off on average, and up to 0.9 and 1.2; the surface energy is untested."}, "notes": ["The band edges are the crystal's own, and leave out the face's states in the gap.", "The cut breaks 6.1 Y–F (2.17 Å) bonds per nm², for the two new faces together.", "The slab is bare and stoichiometric. A learned potential (PET-OMat) chose its cut and starting positions, from which r²SCAN relaxed it, with its middle held. A reconstruction may have been missed.", "The remaining notes are on the crystal's structure and ground state.", "The gap of a halide in r²SCAN is typically 25 to 35% too narrow, by our tests."], "caution": "Some of these results are doubtful; see the notes after them.", "values": {"surface_energy_J_per_m2": 0.73, "ionisation_energy_eV": 10.68, "electron_affinity_eV": 3.07, "ionisation_energy_hse06_eV": 11.82, "electron_affinity_hse06_eV": 2.79, "gap_at_face_eV": 5.92, "filled_surface_states_above_valence_top_eV": 1.69, "tensile_surface_stress_averaged_over_directions_N_per_m": 0.1, "outer_atoms_move_out_from_slab_middle_A": {"F": -0.03}}, "structure": {"cell": {"a": 8.111}, "sites": [["Y", "4a", 0, 0, 0], ["Ga", "4b", 0.5, 0.5, 0.5], ["F", "24e", 0.2675, 0, 0]], "relaxed_in": "r²SCAN", "starting_structure": "a calculated one from the Alexandria database", "slab": {"atoms": 40, "thickness_A": 20.3, "surface_cell": {"a": 5.74, "b": 5.74, "gamma": 90.0}}}, "ground_state": {"method": "r²SCAN", "program": "dft", "energy_above_hull_meV_per_atom": 43, "magnetic_order": "none"}, "notes_on_the_results": {"notes": ["The gap is wider than any in our tests, so the band edges may be off by more than in those.", "Another cut of this face gives 0.71 J/m²."]}, "run_times": {"this_property": ["The learned potential PET-OMat, first guess at the structure, which DFT may not use (8 atoms): 8 s on 4 vCPUs (Intel Xeon).", "The learned potential PET-OMat, screening and relaxations of candidate slabs, 3 runs (at most 128 atoms): from 2.0 min (1 face) to 8.5 min (7 faces) on 16 vCPUs, summing to 13 min.", "r²SCAN relaxation in a fixed cell, 2 runs (24 atoms, 9 k-points, cell with vacuum): 17 s (4 steps) and 21 s (5 steps) on 4 vCPUs (Intel Xeon).", "r²SCAN relaxation in a fixed cell, 8 runs (cell with vacuum): from 10 s (40 atoms, 9 k-points, 5 steps) to 2.7 min (80 atoms, 6 k-points, 12 steps) on 16 vCPUs (Intel Xeon), summing to 5.1 min.", "r²SCAN single point, 13 runs: from 4 s (8 atoms, 108 k-points) to 31 s (40 atoms, 16 k-points, cell with vacuum) on 4 vCPUs, summing to 3.7 min.", "r²SCAN single point, 5 runs (12 k-points, cell with vacuum): from 12 s (48 atoms) to 51 s (80 atoms) on 16 vCPUs, summing to 2.6 min.", "r²SCAN single point with band energies, 5 runs (cell with vacuum): from 18 s (40 atoms, 16 k-points, bands at 17 k-points) to 71 s (80 atoms, 12 k-points, bands at 22 k-points) on 16 vCPUs, summing to 2.7 min.", "r²SCAN single point with band energies (8 atoms, 4×4×4 k-mesh, bands at 1 k-point): 3 s on 4 vCPUs (AMD EPYC).", "HSE06 single point (8 atoms, 4×4×4 k-mesh): 7 s on 16 vCPUs (AMD EPYC).", "HSE06 single point, 4 runs (cell with vacuum): from 10 s (24 atoms, 9 k-points) to 39 s (32 atoms, 6 k-points) on 16 vCPUs, summing to 99 s.", "Together these used 7.0 vCPU-hours.", "These runs were for 5 cuts of its faces together."]}}